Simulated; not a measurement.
{"formula": "Tb2OS2", "space_group": "P2_1/c", "property": "orbital make-up of the electronic states", "method": {"name": "r²SCAN, with Löwdin's projections of the states", "program": "our DFT code", "known_error": "In our tests on 61 crystals, our DFT code and VASP agreed within 0.05 eV on a centre and 1 point on a share nine times in ten, but another choice of orbitals often changes a share by 10 to 60% of itself, and typically moves a centre by 0.1 eV, or by 0.3 for an early metal's d and 0.7 for a metal's p."}, "notes": ["Our DFT code projects the states on free atoms' orbitals, made orthogonal by Löwdin's method, and our own script averages over energy, so counts and shares are approximate.", "A shell's centre is the mean energy of the middle 80% of its filled states, over all its element's atoms, and its marks are the means around their 10% and 90% points. Its count includes its share of the bonds, so a formally empty shell has one too.", "What a shell has below the lowest energy that is counted, as in the 2s bands of N, O and F, is left out, so its count can be short.", "Energies are from the valence-band top, and states are counted down to −12 eV. A shell may have gaps between its marks, so its centre is a mean and needn't be a level. Weight in a distant band can pull a mark far out, and the centre too.", "The shares of the highest filled and the lowest empty state are means over any states that are degenerate with them. Those within 0.3 eV can differ, since a flatter band nearby can outweigh that state.", "The rest of the states lies in shells that aren't named, such as most elements' outer s, or in no orbital, as between the atoms. Most metals' empty p shells aren't projected on, so their neighbours' counts and shares take in part of that weight.", "The d shell of Tb is wide enough to take in part of the neighbours' states, so its weight in the filled states can be too high.", "The remaining notes are on the crystal's structure and ground state.", "Tb is calculated as trivalent, with its 4f electrons held in the core, so their moment and levels are left out. Its PAW file is pslibrary's, regenerated with an added f projector that was set by agreement with VASP.", "Tb's filled 4f level can really lie above the anions' bands, and narrow the gap greatly.", "The gap in r²SCAN is usually too narrow, unless a real 4f level lies inside it."], "caution": "The crystal's structure or ground state is in some doubt; see the notes after the results.", "values": {"filled_shells": {"Tb 5d": {"electrons_per_atom": 1.6, "centre_eV": -3.16, "lower_mark_eV": -9.4, "upper_mark_eV": -1.0}, "O 2p": {"electrons_per_atom": 4.9, "centre_eV": -3.07, "lower_mark_eV": -4.1, "upper_mark_eV": -1.5}, "S 3p": {"electrons_per_atom": 4.8, "centre_eV": -1.75, "lower_mark_eV": -3.4, "upper_mark_eV": -0.5}}, "shares_within_0.3_eV_of_the_valence_band_top_percent": {"S 3p": 85, "Tb 5d": 7, "O 2p": 6, "the rest": 2}, "shares_within_0.3_eV_of_the_conduction_band_bottom_percent": {"Tb 5d": 83, "S 3p": 6, "O 2p": 2, "the rest": 9}, "shares_of_the_highest_filled_state_percent": {"S 3p": 86, "O 2p": 7, "Tb 5d": 6, "the rest": 2}, "shares_of_the_lowest_empty_state_percent": {"Tb 5d": 87, "S 3p": 5, "O 2p": 2, "the rest": 7}}, "structure": {"cell": {"a": 8.296, "b": 6.925, "c": 6.883, "beta": 99.35}, "sites": [["Tb", "4e", 0.0768, 0.1426, 0.3206], ["Tb", "4e", 0.3616, 0.554, 0.2495], ["O", "4e", 0.1167, 0.0871, 0.6496], ["S", "4e", 0.1796, 0.6355, 0.5737], ["S", "4e", 0.4233, 0.2231, 0.4699]], "relaxed_in": "r²SCAN", "starting_structure": "a calculated one from the Materials Project"}, "ground_state": {"method": "r²SCAN", "program": "our DFT code", "energy_above_hull_meV_per_atom": 6, "magnetic_order_without_4f_moments": "none"}, "notes_on_the_results": {"notes": ["The remaining notes are on the crystal's structure and ground state.", "Learned potentials relaxed some other structures of this formula and put them higher, and DFT didn't calculate them, so one may still be lower."]}, "run_times": {"this_property": ["Our DFT code, r²SCAN single point with density of states (20 atoms, 48 k-points, 448-point k-mesh for the density of states): 55 s on 16 vCPUs (AMD EPYC)."]}}